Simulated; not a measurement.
{"formula": "TiMnPtAl", "space_group": "F-43m", "property": "band gap", "method": {"name": "HSE06, without phonons or spin–orbit coupling, but for the values that name the coupling", "program": "dft", "known_error": "In our tests on eight compounds of Cr, Fe, Co or Ni without moments, HSE06's gap was always wider than the measured one, by 0.5 to 2.3 eV, about as much as it lay above plain r²SCAN's."}, "notes": ["The change that spin–orbit coupling makes to the gap is from HSE06 made self-consistent with it."], "values": {"band_gap_eV": 1.11, "gap_type": "indirect", "valence_top_at": "Γ", "conduction_bottom_at": "X", "least_direct_gap_eV": 1.73, "least_direct_gap_at": "Γ", "band_gap_with_spin_orbit_eV": 1.11, "least_direct_gap_with_spin_orbit_eV": 1.7}, "structure": {"cell": {"a": 6.014}, "sites": [["Ti", "4a", 0, 0, 0], ["Mn", "4c", 0.25, 0.25, 0.25], ["Pt", "4d", 0.75, 0.75, 0.75], ["Al", "4b", 0.5, 0.5, 0.5]], "relaxed_in": "r²SCAN", "starting_structure": "a calculated one from the Open Quantum Materials Database"}, "ground_state": {"method": "r²SCAN", "program": "dft", "energy_above_hull_meV_per_atom": 44, "band_gap_eV": 0.48, "band_gap_with_spin_orbit_eV": 0.5, "magnetic_order": "none"}, "run_times": {"this_property": ["HSE06 single point with band energies (4 atoms, 7×7×7 k-mesh, bands at 3 k-points): 15 s on 16 vCPUs (AMD EPYC).", "HSE06 single point (4 atoms, 4×4×4 k-mesh): 6 s on 16 vCPUs (AMD EPYC).", "HSE06+SOC single point (4 atoms, 4×4×4 k-mesh): 17 s on 16 vCPUs (AMD EPYC).", "Together these used 10 vCPU-minutes."]}}